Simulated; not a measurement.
{"formula": "Rb2NaZrOF5", "space_group": "I4mm", "property": "band gap", "method": {"name": "HSE06, without phonons or spin–orbit coupling, but for the values that name the coupling", "program": "dft"}, "structure": {"cell": {"a": 6.135, "c": 8.763}, "sites": [["Rb", "4b", 0, 0.5, 0], ["Na", "2a", 0, 0, 0.2393], ["Zr", "2a", 0, 0, 0.7622], ["O", "2a", 0, 0, 0.9738], ["F", "2a", 0, 0, 0.5087], ["F", "8c", 0.2372, 0.2372, 0.7382]], "relaxed_in": "r²SCAN", "starting_structure": "a calculated one from the Alexandria database"}, "values": {"band_gap_eV": 6.93, "gap_type": "direct", "valence_top_at": "Γ", "conduction_bottom_at": "Γ", "least_direct_gap_eV": 6.93, "band_gap_with_spin_orbit_eV": 6.91}, "ground_state": {"method": "r²SCAN", "program": "dft", "energy_above_hull_meV_per_atom": 11, "band_gap_eV": 5.69, "magnetic_order": "none"}, "notes_on_the_results": {"notes": ["The gap with spin–orbit coupling is HSE06's, less the 0.02 eV that the coupling takes from the gap in r²SCAN on this structure."], "on_the_method": {"known_error": "In our tests on 19 crystals other than halides to which it gave over 6 eV, HSE06 missed the measured gap, mostly an edge of absorption, by 0.65 eV on average, and was usually too narrow."}}, "run_times": {"this_property": ["HSE06 single point with band energies (10 atoms, 3×3×3 k-mesh, bands at 4 k-points): 10 s on 16 vCPUs (Intel Xeon).", "r²SCAN+SOC single point with band energies (10 atoms, 75 k-points, with a search for the band edges over many further k-points): 18 s on 16 vCPUs (Intel Xeon).", "Together these used 7.5 vCPU-minutes.", "Of these, the runs added for a study of the band edges with spin–orbit coupling (methods run: r²SCAN+SOC) used 4.8 vCPU-minutes.", "A calculation may also rest on runs that weren't added for it."]}}